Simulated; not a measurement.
{"formula": "BaAu2O4", "space_group": "I4_1/a", "property": "point defect", "of": {"defect": "interstitial O"}, "method": {"name": "DD-RSH-CAM supercell at one k-point, with the atoms held where r²SCAN left them after a search in PBEsol, and corrected for its size", "program": "VASP 6.6.1, with our DFT code for the band gap and the permittivities, and pydefect 0.10.1 for the correction", "known_error": "This sort of defect wasn't checked systematically, but donors' levels deeper than 0.1 eV were 0.4 eV from measured ones on average, and anion vacancies' 0.2 eV."}, "notes": ["Charges from 0 to −2 were calculated, in a supercell of 70 atoms whose images lie 10.3 Å apart. There, at one mean-value k-point, away from Γ, VASP relaxed nine defect structures with PBEsol, and then, with r²SCAN, the best at each charge that the defect held. A relaxation stops, often at its first step in the second functional, once it is predicted to gain under 4 meV more in the first or 8 meV in the second, and that gain is counted. One that runs out of steps may have up to 50 meV left. The size correction (after Kumagai and Oba) uses a static permittivity of 9.5 to 11.4 by axis.", "Only its likeliest places were calculated, so a lower one may have been missed. Only the nearest neighbours are listed, so longer bonds may be left out.", "The remaining notes are on the crystal's structure and ground state.", "In our tests on compounds of Rh, Ir, Pd, Pt or Au with oxygen or a halogen, the gap in r²SCAN was typically 30 to 50% narrower than HSE06's, which may itself be too wide."], "caution": "Some of these results are doubtful; see the notes after them.", "structure": {"origin_choice": 2, "cell": {"a": 6.472, "c": 10.27}, "sites": [["Ba", "4a", 0, 0.25, 0.125], ["Au", "8d", 0, 0, 0.5], ["O", "16f", 0.1491, 0.0153, 0.3291]], "relaxed_in": "r²SCAN", "starting_structure": "a measured one from the Crystallography Open Database"}, "values": {"host_band_gap_eV": 4.07, "stable_charges": [0], "further_charges_may_be_stable": true, "transition_levels": []}, "ground_state": {"method": "r²SCAN", "program": "our DFT code", "energy_above_hull_meV_per_atom": 0, "magnetic_order": "none"}, "notes_on_the_results": {"notes": ["VASP then ran DD-RSH-CAM on three of the defect's structures and on the perfect cell, with the atoms held. Those are the states that were stable in r²SCAN or might become so, and the hybrid hasn't tested any other charge. The valence-band top is the perfect cell's highest level, moved by r²SCAN's step from its k-point to the true top, and the gap of 4.1 eV is DD-RSH-CAM's by our DFT code. These values leave out spin–orbit coupling, which narrows the ground state's gap by 0.09 eV. DD-RSH-CAM's share of exact exchange falls from 100% at short range to 17% at long range, which is the inverse of the crystal's electronic permittivity, and is half way between at 0.4 Å. Where a band edge is made of d levels whose shell isn't full, DD-RSH-CAM's gap can be far too wide: by 1 to 3 eV in the monoxides from MnO to NiO (Liu et al., 2020, J. Phys.: Condens. Matter 32, 015502). In our tests it is 0.7 eV too wide in TiO₂, whose shell is empty, and in LiCoO₂, whose cobalt has no moment, it is 6.5 eV where HSE06 gives 4.2.", "The defect is neutral at every Fermi level, with no level found in the gap. No positive state was found to be stable in the gap. No negative state was found to be stable in the gap (though the crossing (0/−1) lies only 0.26 eV inside the conduction band).", "Counting from the valence-band top, the study from r²SCAN's energies, in HSE06's gap of 3.1 eV, has no level in the gap.", "At a charge of 0, it has 1 O at 1.44 Å, and one O atom has moved 0.8 Å away from it.", "At a charge of 0, DD-RSH-CAM leaves a force of 1.7 eV/Å, net of any in the perfect cell, on an atom, so that state might gain up to some tenths of an eV by relaxing.", "No run was made at a positive charge, since the search stops where PBEsol shows no level of the defect's own for more holes, so such a state isn't ruled out. Not every starting structure settled in the search for a distortion that traps a hole at a charge of −2, so a lower state at a charge of −1 may have been missed."]}, "run_times": {"this_property": ["Our DFT code, r²SCAN DFPT permittivity and Born charges with their ground state (14 atoms, 75 k-points, further k-points of its own for the field's response): 25 s on 4 vCPUs (Intel Xeon 6975P-C).", "Our DFT code, RPA@r²SCAN dielectric matrix at one q-point with its ground state (14 atoms, 4 k-points, 897 empty bands, 150 eV screening cutoff): 21 s on 16 vCPUs (Intel Xeon).", "Our DFT code, DD-RSH-CAM single point (14 atoms, 4×4×4 k-mesh): 48 s on 16 vCPUs (Intel Xeon).", "Our DFT code, DD-RSH-CAM's screened stand-in single point with band energies, 2 runs (14 atoms, 4×4×4 k-mesh): 68 s (bands at 1 k-point) and 1.8 min (bands at 2 k-points) on 16 vCPUs (Intel Xeon).", "Our DFT code, r²SCAN single point (14 atoms, 4×4×4 k-mesh): 10 s on 4 vCPUs (AMD EPYC).", "Our DFT code, HSE06 single point with band energies (14 atoms, 4×4×4 k-mesh, bands at 2 k-points): 59 s on 16 vCPUs (AMD EPYC).", "Our DFT code, r²SCAN single point with band energies (14 atoms, 5×5×5 k-mesh, bands at 4 k-points): 13 s on 4 vCPUs (AMD EPYC).", "Our DFT code, r²SCAN DFPT Γ-point phonons, permittivity and Born charges with their ground state (14 atoms, 75 k-points, further k-points of its own for the field's response): 1.7 min on 4 vCPUs (Intel Xeon Platinum 8375C).", "pydefect, finite-size charge corrections, 16 runs: 2 to 5 s each on 4 vCPUs (AMD EPYC), summing to 42 s.", "Its runs, timed or not, include those on the perfect crystal, and the semilocal search for the defect's structures."]}}